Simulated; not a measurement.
{"formula": "Sr2MnRh4Ge3", "space_group": "P-4m2", "property": "magnetic ground state among collinear orders", "method": {"name": "r²SCAN", "program": "dft", "known_error": "On metals of V to Ni other than oxides and halides in our tests, it told rightly whether a magnet has a net moment or is an antiferromagnet in 82 of 96, made strong magnets' net moments 14% too large on average, and gave moments to 13 of 22 that have no magnetic order. Its competing phases and elements may have used any of our builds. Put on one zero, their energies agreed within 0.13 meV per atom in nine of ten, but about one magnetic run in fifty ended in another state."}, "notes": ["The moments are spins alone, and a site's is that within a sphere whose radius is about 0.4 of its atom's shortest bond.", "Plain r²SCAN's moments in the antiferromagnetic metals that we tested were about right where the measured ones are large, but 1 to 2 μB too high where those are about 2 μB or less. Plain r²SCAN also gives moments, small or large, to many metals that have no magnetic order."], "caution": "Some of these results are doubtful; see the notes after them.", "structure": {"cell": {"a": 4.25, "c": 10.351}, "sites": [["Sr", "2g", 0, 0.5, 0.2511], ["Mn", "1a", 0, 0, 0], ["Rh", "1c", 0.5, 0.5, 0.5], ["Rh", "1d", 0, 0, 0.5], ["Rh", "2g", 0, 0.5, 0.8691], ["Ge", "1b", 0.5, 0.5, 0], ["Ge", "2g", 0, 0.5, 0.6233]], "relaxed_in": "r²SCAN", "starting_structure": "a calculated one from the Alexandria database"}, "values": {"magnetic_order": "antiferromagnetic", "kind_of_order_is_decided_in_this_method": true, "net_moment_μB_per_formula_unit": 0.0, "site_moments_μB": {"Mn": [3.83, -3.83]}, "list_of_orders": [{"order": "the ground state's order (spins opposed in all of the Mn–Mn pairs at 4.22 Å and none at 10.50 Å)", "energy_meV_per_magnetic_atom": -129}, {"order": "spins opposed in all of the Mn–Mn pairs at 4.22 Å and half at 10.50 Å", "energy_meV_per_magnetic_atom": -119}, {"order": "spins opposed in all of the Mn–Mn pairs at 4.22 Å and all at 10.50 Å", "energy_meV_per_magnetic_atom": -96}, {"order": "spins opposed in half of the Mn–Mn pairs at 4.22 Å and none at 10.50 Å", "energy_meV_per_magnetic_atom": -59}, {"order": "parallel spins", "energy_meV_per_magnetic_atom": 0}]}, "ground_state": {"method": "r²SCAN", "program": "dft", "energy_above_hull_meV_per_atom": 12}, "notes_on_the_results": {"notes": ["By their coarse meshes of k-points, the list's energies can be several meV off.", "Spins are opposed in all of the Mn–Mn pairs at 4.25 Å and in none at 6.01 Å. The spins form alternating (110) layers, 3.0 Å apart.", "This is the lowest state found from seven collinear starts. The list's distances and energies, per Mn, are from rougher runs with fewer k-points, on the structure relaxed from parallel spins. With the two compared states relaxed and with the full k-points, this state lies 154 meV per Mn below parallel spins. The list leaves out further states, from −50 up."]}}